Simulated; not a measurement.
{"title": "The residual resistivity of Al4Ca (space group I4/mmm) with vacancies on sites of Al, 6.0 for each 100 of all its sites, which is 8% of its Al sites", "composition, at.%": {"Ca": 21.3, "Al": 78.7}, "the perfect crystal": "Al4Ca (space group I4/mmm), I4/mmm (139)", "series": ["The residual resistivity of Al4Ca (space group I4/mmm) with vacancies on sites of Al", "The residual resistivity of Al4Ca (space group I4/mmm) with defects, about 6 for each 100 of all the crystal's sites", "The residual resistivity of aluminides with vacancies on sites of Al, about 6 for each 100 of all the crystal's sites"], "method": "The Kubo–Greenwood formula, summed by our own script on the levels and velocities of plane-wave PAW DFT in VASP 6.6.1, in r²SCAN, PBEsol and LDA, all on structures that PBEsol relaxed at 400 eV on 2×2×2 k-points. Each method has one self-consistent run on each cell, on 8 other inequivalent k-points, at 400 eV, with a Gaussian smearing of 0.1 eV and the PBE PAW datasets Al and Ca_sv. The runs have no spin, and no moments were tried. A periodic cell conducts perfectly by itself, so each one's conductivity, as a mean over directions, was summed with an added scattering rate η of 0.1 to 0.5 eV (a Lorentzian's half width), and fitted to 1/(ρ + aη) + cη. The result is the cells' mean ρ, and the extrapolation is our own. The atoms are at rest, so it leaves out phonons, as well as grain boundaries, surfaces, spin–orbit coupling and localisation beyond the cell.", "structures found by": "Three supercells of different shapes each had 40 Ca and 160 Al sites. In each, 12 random Al atoms were taken out. Each cell was shaken and relaxed on the learned potential PET-MAD, and PBEsol then relaxed its atoms and its cell. The disorder is frozen in, and wasn't annealed. We didn't calculate whether the crystal would hold so much, or would hold it in this form, so a real film may instead have other defects, clusters or a second phase.", "our tests": "We compared about 680 of our results with about 3 defects for each 100 sites, in PBEsol, with the dilute limit by another method and program, which they needn't match exactly. In hosts with ample carriers, about 530 defects with no spin gave a median of 0.99 times that limit, with four fifths between 0.78 and 1.22 times, and all between 0.3 and 2.5. Another 70 weak scatterers, whose limit is under 5 µΩ·cm, gave 0.8 to 2.3 times, and 34 that were run with spin 0.2 to 1.9. In semimetals and other hosts with few carriers, 46 gave 0.1 to 3.3 times. That leaves out the cases that we call unresolved and ten whose guests lay in another place, and no larger amount was compared. The functionals share these errors, so their spread is no bound on them.", "lab check": "This method narrowly passed its lab check on crystals. r²SCAN (or PBEsol, for three with moments) was off by a factor of 1.32 on average, where our limit for passing is 1.35, against the measured residual resistivities of 21 crystals with 2 to 26% of vacancies or solutes. It gave 0.6 to 1.3 times the measured value, but 3.5 times for one nitride whose perfect crystal is unstable. It put in the right order all ten pairs that differ only in amount, and whose measured values differ by over 20%. None had interstitials or exchanged atoms, and none was of NiAl, TiN, Ru, Mo, Rh or Ir.", "doubts": ["Some of these results are doubtful; see the notes after them."], "results": {"r²SCAN": {"the residual resistivity, in µΩ·cm": 72.5, "the same from each cell alone, µΩ·cm": [72.3, 65.4, 79.7], "the same from η of 0.2 to 0.6 eV, µΩ·cm": 80.2, "the same for the perfect crystal, which should give zero, µΩ·cm": 4.0, "states at the Fermi level, per eV and atom": 0.29, "the perfect crystal's states there": 0.3}, "PBEsol": {"the residual resistivity, in µΩ·cm": 60.3, "the same from each cell alone, µΩ·cm": [56.3, 54.3, 70.2], "the same from η of 0.2 to 0.6 eV, µΩ·cm": 66.8, "the same for the perfect crystal, which should give zero, µΩ·cm": 4.3, "states at the Fermi level, per eV and atom": 0.33, "the perfect crystal's states there": 0.36}, "LDA": {"the residual resistivity, in µΩ·cm": 59.9, "the same from each cell alone, µΩ·cm": [56.1, 54.0, 69.5], "the same from η of 0.2 to 0.6 eV, µΩ·cm": 66.2, "the same for the perfect crystal, which should give zero, µΩ·cm": 4.3, "states at the Fermi level, per eV and atom": 0.33, "the perfect crystal's states there": 0.35}}, "the methods' range, as % of their mean": 20, "the resistivity over the number of defects for each 100 of all the sites, µΩ·cm": {"r²SCAN": 12, "PBEsol": 10, "LDA": 10}, "each element's rough share of the states at the Fermi level within the atoms' spheres, in r²SCAN, %": {"Ca": 29, "Al": 71}, "the relaxed cells, in PBEsol": {"density, g/cm³": 2.38, "the perfect crystal's density, g/cm³": 2.37, "swelling over the perfect crystal with as many sites, % by volume (unsure by 0.5 points or more)": -5.9, "the largest principal strain of any cell against the perfect crystal, at equal volumes, % (unsure by up to 2 points)": 3.9, "rms move of the atoms from their sites, Å": 0.52, "shortest and typical distance from an atom of the first element to the nearest of the second, Å": {"Ca–Ca": [3.88, 4.16], "Ca–Al": [3.04, 3.15], "Al–Al": [2.5, 2.62]}}, "the first cell": {"vectors, Å": [[0.005, 8.583, -10.901], [-0.017, -12.884, -10.908], [-16.797, -0.018, -0.006]], "atoms, Å": [["Al", -14.63, -4.29, -13.78], ["Al", -14.71, -6.37, -12.16], ["Al", -14.77, -6.39, -9.63], ["Al", -12.6, -6.33, -13.75], ["Al", -12.63, -6.38, -8.13], ["Al", -12.48, -0.03, -17.67], ["Al", -12.62, -0.01, -15.13], ["Al", -10.46, -8.84, -8.51], ["Al", -10.49, -4.28, -13.74], ["Al", -10.49, -6.41, -12.18], ["Al", -10.5, -6.49, -9.67], ["Al", -8.38, -6.35, -13.74], ["Al", -8.39, -6.39, -8.12], ["Al", -8.42, -0.07, -17.71], ["Al", -8.37, -0.03, -15.18], ["Al", -6.29, -8.73, -8.34], ["Al", -6.19, -4.27, -13.89], ["Al", -6.23, -6.3, -12.21], ["Al", -6.29, -6.44, -9.68], ["Al", -4.19, -6.37, -13.9], ["Al", -4.18, -6.39, -8.12], ["Al", -4.22, -0.04, -17.62], ["Al", -4.18, -0.06, -15.09], ["Al", -2.18, -8.71, -8.36], ["Al", -2.29, -4.29, -13.84], ["Al", -2.14, -6.32, -12.17], ["Al", -2.03, -6.39, -9.63], ["Al", -16.8, -6.47, -13.76], ["Al", -0.01, -6.23, -7.93], ["Al", -0.06, -0.02, -17.68], ["Al", -0.02, -0.08, -15.16], ["Al", -14.68, -8.61, -8.22], ["Al", -14.73, 0.0, -13.54], ["Al", -14.66, -2.22, -12.12], ["Al", -14.72, -2.27, -9.59], ["Al", -12.57, -2.24, -13.73], ["Al", -15.11, 4.14, -13.76], ["Al", -14.84, 2.12, -11.9], ["Al", -15.35, 2.08, -9.28], ["Al", -12.7, 2.07, -13.49], ["Al", -12.57, -2.17, -8.05], ["Al", -12.61, -4.3, -6.52], ["Al", -12.71, -4.3, -3.99], ["Al", -10.52, -4.32, -8.13], ["Al", -10.49, 0.0, -13.59], ["Al", -10.47, -2.17, -12.11], ["Al", -10.42, -2.12, -9.58], ["Al", -8.38, -2.24, -13.71], ["Al", -10.49, 4.4, -13.43], ["Al", -10.5, 2.14, -12.03], ["Al", -10.5, 2.18, -9.49], ["Al", -8.4, 2.09, -13.6], ["Al", -8.37, -1.97, -7.88], ["Al", -8.4, -4.26, -6.58], ["Al", -8.37, -4.26, -4.07], ["Al", -6.28, -4.3, -8.12], ["Al", -6.29, -0.01, -13.56], ["Al", -6.27, -2.22, -12.13], ["Al", -6.33, -2.11, -9.58], ["Al", -4.22, -2.35, -13.82], ["Al", -6.27, 2.19, -12.06], ["Al", -6.26, 2.09, -9.54], ["Al", -4.08, 2.09, -13.51], ["Al", -4.23, -2.1, -7.97], ["Al", -4.18, -4.31, -6.51], ["Al", -4.15, -4.24, -3.96], ["Al", -1.99, -4.29, -7.96], ["Al", -2.07, 0.0, -13.5], ["Al", -2.19, -2.24, -12.11], ["Al", -2.1, -2.21, -9.56], ["Al", -0.02, -2.21, -13.62], ["Al", -1.74, 4.15, -13.73], ["Al", -1.98, 2.12, -11.88], ["Al", -1.54, 2.11, -9.25], ["Al", -0.02, 2.08, -13.69], ["Al", -0.01, -2.1, -7.87], ["Al", -0.01, -4.2, -5.99], ["Al", -14.82, -4.31, -7.95], ["Al", -15.18, 0.1, -2.96], ["Al", -15.15, 6.44, -12.52], ["Al", -14.78, 6.48, -9.92], ["Al", -12.56, -2.12, -2.5], ["Al", -12.79, 2.09, -8.22], ["Al", -12.51, 0.02, -6.54], ["Al", -12.64, 0.02, -3.99], ["Al", -10.32, -0.01, -7.95], ["Al", -10.25, 0.06, -2.74], ["Al", -10.4, 6.57, -11.82], ["Al", -10.29, 7.16, -9.21], ["Al", -8.34, -2.1, -2.6], ["Al", -8.35, 1.97, -7.9], ["Al", -8.34, -0.01, -5.86], ["Al", -6.37, -0.02, -7.91], ["Al", -6.78, -0.04, -3.18], ["Al", -6.32, 4.54, -13.3], ["Al", -4.51, -2.02, -2.55], ["Al", -4.08, 2.14, -8.07], ["Al", -4.26, 0.07, -6.29], ["Al", -4.15, 0.43, -3.63], ["Al", -2.27, -0.1, -8.02], ["Al", -1.43, -0.02, -3.04], ["Al", -1.95, 6.46, -12.47], ["Al", -2.12, 6.49, -9.81], ["Al", -16.79, 0.76, -7.17], ["Al", -14.58, -0.15, -8.11], ["Al", -14.77, -8.54, -13.66], ["Al", -14.73, -10.76, -12.22], ["Al", -14.71, -10.79, -9.69], ["Al", -12.39, -10.71, -13.45], ["Al", -12.66, 6.36, -8.29], ["Al", -12.53, 4.25, -6.71], ["Al", -12.57, -8.6, -15.07], ["Al", -10.46, 4.57, -8.33], ["Al", -12.41, -2.11, -19.34], ["Al", -11.79, -4.3, -18.12], ["Al", -12.54, -4.29, -15.51], ["Al", -10.45, -8.73, -13.46], ["Al", -10.35, -10.82, -11.57], ["Al", -8.39, -10.73, -13.54], ["Al", -7.84, 6.43, -8.48], ["Al", -8.34, 4.38, -6.79], ["Al", -8.43, -8.6, -15.16], ["Al", -6.13, 4.37, -8.27], ["Al", -8.48, -2.14, -19.45], ["Al", -8.79, -4.34, -18.06], ["Al", -8.39, -4.29, -15.43], ["Al", -6.4, -8.52, -13.56], ["Al", -5.71, -10.91, -12.64], ["Al", -6.2, -10.85, -9.97], ["Al", -4.34, -6.38, -19.1], ["Al", -4.2, 4.37, -6.49], ["Al", -4.19, -9.01, -14.79], ["Al", -2.24, 4.42, -8.21], ["Al", -4.23, -2.29, -19.03], ["Al", -6.16, -4.28, -19.04], ["Al", -2.35, -4.29, -19.06], ["Al", -1.96, -8.5, -13.59], ["Al", -2.75, -10.88, -12.65], ["Al", -2.29, -10.82, -9.99], ["Al", -0.12, -10.59, -13.62], ["Al", 0.0, 6.27, -8.17], ["Al", -0.01, 3.69, -7.06], ["Al", -16.8, -8.63, -15.39], ["Al", -14.63, 4.4, -8.28], ["Al", -0.16, -2.17, -19.24], ["Al", -0.03, -4.35, -17.76], ["Al", -0.05, -4.28, -15.23], ["Al", -14.5, -4.37, -19.07], ["Ca", -14.69, -6.45, -16.47], ["Ca", -12.66, -8.55, -10.95], ["Ca", -10.47, -6.54, -16.38], ["Ca", -8.31, -8.51, -10.96], ["Ca", -6.31, -6.4, -16.43], ["Ca", -4.2, -8.48, -10.99], ["Ca", -2.09, -6.46, -16.43], ["Ca", -16.81, -8.59, -10.92], ["Ca", -14.7, -2.17, -16.5], ["Ca", -14.68, 2.06, -16.31], ["Ca", -12.57, -4.31, -10.88], ["Ca", -10.46, -2.07, -16.4], ["Ca", -10.48, 2.14, -16.29], ["Ca", -8.4, -4.3, -10.88], ["Ca", -6.32, -2.15, -16.46], ["Ca", -6.28, 2.14, -16.26], ["Ca", -4.21, -4.29, -10.82], ["Ca", -2.12, -2.19, -16.44], ["Ca", -2.14, 2.09, -16.3], ["Ca", -0.02, -4.27, -10.87], ["Ca", -14.66, -2.06, -5.27], ["Ca", -12.6, -0.03, -10.82], ["Ca", -10.56, -2.19, -5.26], ["Ca", -8.38, 0.02, -10.8], ["Ca", -6.23, -2.25, -5.34], ["Ca", -4.18, -0.02, -10.81], ["Ca", -2.2, -2.08, -5.26], ["Ca", -0.02, -0.17, -10.83], ["Ca", -14.6, 2.15, -5.37], ["Ca", -12.63, 4.27, -10.91], ["Ca", -12.67, -0.01, -0.06], ["Ca", -10.51, 2.18, -5.35], ["Ca", -8.37, 4.25, -10.79], ["Ca", -8.11, -0.06, -0.15], ["Ca", -6.3, 2.27, -5.41], ["Ca", -4.13, 4.28, -10.91], ["Ca", -4.23, 8.39, -10.92], ["Ca", -2.1, 2.13, -5.37], ["Ca", -0.04, 4.35, -10.9], ["Ca", -0.08, -12.79, -10.92]]}, "notes_on_the_results": {"doubts": ["In the relaxation up to 15% of a cell's atoms on sites moved by over 0.6 Å, so the lattice has partly rebuilt itself, and the name says only how it began.", "A cell changed its shape by 4%, which a film's surroundings might not allow."]}, "run_times": ["relaxations with the learned potential PET-MAD, and not DFT, 4 runs (188 to 200 atoms): 40 to 100 s each on 4 vCPUs (AMD EPYC, Intel Xeon).", "PBEsol relaxation, in VASP, 7 runs (188 to 200 atoms): 1,137 to 4,347 s each on 32 vCPUs (AMD EPYC, Intel Xeon).", "r²SCAN single point with optical matrix elements, in VASP, 6 runs (188 to 200 atoms): 1,131 to 2,297 s each on 32 vCPUs (AMD EPYC, Intel Xeon).", "PBEsol single point with optical matrix elements, in VASP, 6 runs (188 to 200 atoms): 689 to 1,425 s each on 32 vCPUs (AMD EPYC, Intel Xeon).", "LDA single point with optical matrix elements, in VASP, 6 runs (188 to 200 atoms): 891 to 1,739 s each on 32 vCPUs (AMD EPYC)."]}